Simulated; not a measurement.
{"formula": "Cu3Ag", "space_group": "C2/m", "property": "plasma frequency and Fermi velocity", "method": {"name": "r²SCAN", "program": "The DFT code and BoltzTraP2 26.3.1", "known_error": "In our tests on 28 metals, its plasma frequencies missed the measured ones by 13% in the median and were mostly too high, most of all in the magnets Fe and FeSn, at 1.7 and 2.6 times the measured."}, "notes": ["BoltzTraP2 interpolated the bands from 12538 irreducible k-points. The sums over the Fermi surface are at 300 K, without spin–orbit coupling. The plasma frequency is Drude's, unscreened. All electrons are taken to have one mean free path λ, which isn't calculated. Correlations that make electrons heavier are left out."], "caution": "The crystal's structure or ground state is in some doubt; see the notes after the results.", "structure": {"cell": {"a": 8.475, "b": 3.643, "c": 7.516, "beta": 116.76}, "sites": [["Cu", "4i", 0.1182, 0, 0.4406], ["Cu", "4i", 0.1317, 0, 0.9342], ["Cu", "4i", 0.3795, 0, 0.3211], ["Ag", "4i", 0.3734, 0, 0.8055]], "relaxed_in": "r²SCAN", "starting_structure": "a calculated one from the Open Quantum Materials Database"}, "values": {"plasma_frequency_eV": 8.64, "rms_fermi_velocity_1e5_m_per_s": 11.5, "resistivity_times_mean_free_path_1e-16_ohm_m2": 7.76, "lowest_plasma_frequency_eV": 8.57, "highest_plasma_frequency_eV": 8.73, "resistivity_times_mean_free_path_along_best_axis_1e-16_ohm_m2": 7.63, "resistivity_times_mean_free_path_along_worst_axis_1e-16_ohm_m2": 7.9}, "ground_state": {"method": "r²SCAN", "program": "dft", "energy_above_hull_meV_per_atom": 97, "magnetic_order": "none"}, "notes_on_the_results": {"notes": ["The plasma frequency is 8.73 eV at 4° from the normal to the bc plane, 8.61 at 4° from c and 8.57 along b, with a root mean square of 8.64. On their own k-mesh, these sums have 0.28 states per eV and atom at the Fermi level.", "The resistivity times λ is 7.63 × 10⁻¹⁶ Ω m² at 5° from the normal to the bc plane, 7.77 at 5° from c and 7.90 along b, with a harmonic mean of 7.76.", "The remaining notes are on the crystal's structure and ground state.", "Another structure of this formula, one from OQMD in space group P4/nmm, lies 39 meV per atom below the crystal."]}, "run_times": {"this_property": ["r²SCAN single point with band energies, 26 runs (8 atoms, 432 k-points): from 11 s (bands at 221 k-points) to 53 s (bands at 887 k-points) on 16 vCPUs, summing to 7.3 min.", "BoltzTraP2, band interpolation and Boltzmann transport, 3 runs (8 atoms, 5 bands): from 11 s (221 irreducible k-points) to 18 s (1,543 irreducible k-points) on 4 vCPUs (AMD EPYC), summing to 40 s.", "BoltzTraP2, band interpolation and Boltzmann transport, 2 runs (8 atoms, 5 bands): 61 s (4,437 irreducible k-points) and 8.0 min (12,538 irreducible k-points) on 32 vCPUs.", "Together these used 6.8 vCPU-hours."]}}